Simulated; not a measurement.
{"formula": "MnSc2Se4", "space_group": "Fd-3m", "property": "phonon spectrum", "method": {"name": "harmonic phonons by finite displacements in r²SCAN", "program": "The DFT code for the forces and phonopy 4.13 for the interpolation, with our own scripts for the force constants and sums", "known_error": "In our tests of r²SCAN on magnetic insulators, mostly with a U, the highest optical frequency at Γ, without any longitudinal shift, was typically 1% from the measured one and at worst 35% (17 crystals), and the entropy, which lacks the spins' part, up to 22% too low (4)."}, "notes": ["The force constants are from frozen waves at 5 distinct wavevectors, on a superlattice that is at least 15 Å across.", "Its magnetic state has less symmetry than its space group, as has any distortion that comes with it, which can split modes, and where it makes two kinds of one named point, the softer is listed.", "The LO–TO splitting is from Born charges and ε∞ found by perturbation theory with PBEsol+U, on the crystal as relaxed in PBEsol+U, with a U of 3.9 eV on Mn, so the longitudinal modes and the highest frequency are less sure than the rest.", "The sums over the modes are given whether or not the crystal survives to each temperature, and leave out anharmonicity, thermal expansion and the spins' part.", "An instability between the calculated wavevectors could be missed, as could a weak one to a uniform strain.", "The Debye temperature is that of a Debye spectrum with the same mean frequency, and can lie far from the usual one, which rests on the sound waves.", "The dispersion's lines are in the reciprocal axes of the conventional cell, and run from Γ up to the wave that doubles the primitive cell. A point with * is interpolated, which is least sure for the lowest branches, and can make a real mode imaginary. At ζ = 0 the longitudinal modes have their shift for that direction. The moments make some equivalent directions unlike. Each line is only one of those, and its indices don't say which.", "The remaining notes are on the crystal's structure and ground state.", "r²SCAN can choose the wrong magnetic order, or give one to a crystal that really has none."], "caution": "The crystal's structure or ground state is in some doubt; see the notes after the results.", "structure": {"origin_choice": 2, "cell": {"a": 11.119}, "sites": [["Mn", "8a", 0.125, 0.125, 0.125], ["Sc", "16d", 0.5, 0.5, 0.5], ["Se", "32e", 0.2564, 0.2564, 0.2564]], "relaxed_in": "r²SCAN", "starting_structure": "a calculated one from the Materials Project"}, "values": {"has_imaginary_modes": false, "highest_frequency_cm-1": 301, "optical_frequencies_at_gamma_cm-1": [70, 70, 70, 83, 83, 84, 107, 107, 112, 112, 112, 121, 121, 121, 125, 125, 161, 161, 161, 184, 186, 186, 186, 188, 188, 188, 194, 194, 208, 208, 208, 212, 217, 217, 218, 279, 279, 279, 299], "frequencies_at_zone_boundary_cm-1": {"L": [42, 42, 64, 64, 64, 87, 87, 96, 96, 96, 108, 113, 121, 122, 126, 126, 130, 130, 130, 130, 156, 156, 173, 184, 185, 188, 188, 193, 193, 209, 209, 211, 211, 220, 220, 224, 232, 248, 248, 268, 274, 301], "X": [55, 56, 62, 63, 90, 90, 92, 92, 94, 94, 113, 113, 117, 117, 124, 124, 130, 131, 134, 134, 152, 152, 169, 169, 187, 188, 191, 191, 208, 208, 209, 210, 223, 223, 228, 228, 249, 249, 252, 252, 267, 267]}, "dispersion_cm-1": {"(ζ, 0, 0)": {"ζ = 0": [0, 0, 0, 70, 70, 70, 83, 84, 84, 107, 107, 112, 112, 112, 121, 121, 121, 125, 125, 161, 161, 161, 184, 186, 186, 186, 188, 188, 194, 194, 199, 207, 208, 212, 217, 217, 218, 258, 279, 279, 297, 299], "ζ = 1/2*": [38, 38, 63, 67, 67, 77, 89, 89, 89, 94, 101, 111, 111, 124, 124, 126, 126, 129, 130, 152, 156, 156, 179, 179, 187, 187, 189, 192, 200, 200, 205, 210, 210, 215, 215, 224, 225, 260, 268, 269, 285, 287], "ζ = 1": [55, 56, 62, 63, 90, 90, 92, 92, 94, 94, 113, 113, 117, 117, 124, 124, 130, 131, 134, 134, 152, 152, 169, 169, 187, 188, 191, 191, 208, 208, 209, 210, 223, 223, 228, 228, 249, 249, 252, 252, 267, 267]}, "(ζ, ζ, 0)": {"ζ = 0": [0, 0, 0, 70, 70, 70, 83, 84, 84, 107, 107, 112, 112, 112, 121, 121, 121, 125, 125, 161, 161, 161, 184, 186, 186, 186, 188, 188, 194, 194, 199, 207, 208, 212, 217, 217, 218, 258, 279, 279, 297, 299], "ζ = 1/2*": [40, 54, 64, 69, 70, 84, 88, 90, 93, 94, 98, 114, 123, 124, 125, 127, 128, 129, 130, 141, 148, 157, 177, 178, 186, 189, 192, 194, 202, 203, 208, 211, 213, 214, 219, 226, 229, 248, 261, 264, 278, 290], "ζ = 1": [55, 56, 62, 63, 90, 90, 92, 92, 94, 94, 113, 113, 117, 117, 124, 124, 130, 131, 134, 134, 152, 152, 169, 169, 187, 188, 191, 191, 208, 208, 209, 210, 223, 223, 228, 228, 249, 249, 252, 252, 267, 267]}, "(ζ, ζ, ζ)": {"ζ = 0": [0, 0, 0, 70, 70, 70, 83, 84, 84, 107, 107, 112, 112, 112, 121, 121, 121, 125, 125, 161, 161, 161, 184, 186, 186, 186, 188, 188, 194, 194, 199, 207, 208, 212, 217, 217, 218, 258, 279, 279, 297, 299], "ζ = 1/4*": [27, 27, 63, 67, 70, 70, 87, 87, 93, 95, 95, 111, 120, 120, 123, 126, 126, 127, 127, 150, 159, 159, 182, 184, 186, 188, 188, 193, 193, 199, 199, 208, 208, 216, 216, 221, 224, 262, 267, 267, 289, 299], "ζ = 1/2": [42, 42, 64, 64, 64, 87, 87, 96, 96, 96, 108, 113, 121, 122, 126, 126, 130, 130, 130, 130, 156, 156, 173, 184, 185, 188, 188, 193, 193, 209, 209, 211, 211, 220, 220, 224, 232, 248, 248, 268, 274, 301]}}, "density_of_states": {"bin_width_cm-1": 20, "percent_of_modes": [0, 1, 3, 8, 12, 5, 17, 6, 4, 12, 13, 7, 3, 6, 2, 0]}, "mean_frequency_cm-1": 159, "mean_frequency_by_element_cm-1": {"Mn": 158, "Sc": 196, "Se": 140}, "debye_temperature_of_the_mean_frequency_K": 305, "widest_gap_cm-1": 7, "branch_groups": [{"branches": 22, "range_cm-1": [0, 161], "kinetic_energy_percent": {"Se": 75, "Mn": 14, "Sc": 12}}, {"branches": 20, "range_cm-1": [168, 301], "kinetic_energy_percent": {"Sc": 47, "Se": 38, "Mn": 15}}], "zero_point_energy_meV_per_atom": 29.5, "vibrational_free_energy_meV_per_atom": {"50 K": 29, "100 K": 25, "200 K": 5, "298 K": -26, "600 K": -165, "1000 K": -408}, "vibrational_entropy_J_per_K_mol_atoms": {"50 K": 3.8, "100 K": 12.1, "200 K": 25.7, "298 K": 34.9, "600 K": 51.8, "1000 K": 64.4}, "isochoric_heat_capacity_J_per_K_mol_atoms": {"50 K": 7.7, "100 K": 16.3, "200 K": 22.1, "298 K": 23.6, "600 K": 24.6, "1000 K": 24.8}, "isochoric_specific_heat_at_298_K_J_per_g_K": 0.358, "mean_on_site_force_constant_N_per_m": {"Mn": 93, "Sc": 115, "Se": 106}, "rms_displacement_along_one_axis_at_298_K_Å": {"Mn": 0.105, "Sc": 0.103, "Se": 0.098}, "rms_displacement_along_one_axis_at_0_K_Å": {"Mn": 0.049, "Sc": 0.049, "Se": 0.043}}, "ground_state": {"method": "r²SCAN", "program": "dft", "energy_above_hull_meV_per_atom": 0, "magnetic_order": "antiferromagnetic"}, "notes_on_the_results": {"notes": ["The optical frequencies at Γ are without the shift of the longitudinal modes, which takes none above the highest.", "The zone's boundary is listed only where a wave doubles the cell. The softest mode there has 71% of its kinetic energy on Se and 22% on Sc, and moves the atoms mostly across the wavevector.", "The forces are those of its calculated antiferromagnetic order at 0 K.", "The remaining notes are on the crystal's structure and ground state.", "Without a U, the gap in r²SCAN of a compound with moments on an open d shell can be several times too narrow."]}, "run_times": {"this_property": ["r²SCAN single point, 66 runs (spin-polarised): from 43 s (28 atoms, 32 k-points) to 3.2 min (56 atoms, 16 k-points) on 16 vCPUs (AMD EPYC), summing to 2.1 h.", "PBEsol+U single point (28 atoms, 18 k-points, spin-polarised): 29 s on 4 vCPUs (AMD EPYC).", "PBEsol+U single point (28 atoms, 64 k-points, spin-polarised): 20 s on 16 vCPUs (AMD EPYC).", "PBEsol+U relaxation (28 atoms, 36 k-points, spin-polarised, 5 steps): 20 s on 16 vCPUs (AMD EPYC).", "PBEsol+U single point with band energies, 2 runs (28 atoms, 64 k-points, spin-polarised): 38 s (bands at 7 k-points) and 1.8 min (bands at 104 k-points) on 16 vCPUs (AMD EPYC).", "PBEsol+U DFPT permittivity and Born charges with their ground state (28 atoms, 36 k-points, 384-point k-mesh for the field's response in a reduced basis, spin-polarised): 25 min on 32 vCPUs (Intel Xeon).", "phonopy, phonon spectrum and thermal properties from given force constants (14 atoms): 8 s on 4 vCPUs (Intel Xeon).", "phonopy, phonon density of states from given force constants (14 atoms): 4 s on 4 vCPUs (Intel Xeon).", "phonopy, phonon dispersion from given force constants (14 atoms): 1 s on 4 vCPUs (Intel Xeon).", "Together these used 49 vCPU-hours."]}}